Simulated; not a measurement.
{"formula": "CoSi", "space_group": "P2_13", "property": "cell", "units": {"volume": "Å³ per atom", "a": "Å"}, "notes": ["A calculated cell leaves out zero-point and thermal expansion, unless its method names them.", "The starting structure is a measured one from the Crystallography Open Database, with 8 atoms in the primitive cell.", "Each ground state has the lowest of a few collinear magnetic orders, which needn't be the real crystal's.", "A method without structure_from relaxed the crystal itself. Its time sums all of its runs on this crystal, with any search of magnetic orders. A method with structure_from starts from that ground state, whose runs its time leaves out, and so does one with relaxed_again_from, which then relaxes the crystal by its own method. Runs on elements and free atoms, which many crystals share, are mostly left out too. Machines differ, so like runs' times can differ severalfold. K-points are counted before symmetry."], "calculated": {"learned potentials": [{"method": "MACE-MPA-0 (a learned potential that was trained on PBE), at its own relaxed structure and not DFT's", "program": "UPET 0.3.1; MACE 0.3.16; ASE 3.30", "calculation": "a look by learned potentials", "values": {"volume": 10.74}, "vCPU_hours": 0.42, "longest_run": "The learned potentials MACE-MPA-0, PET-MAD, PET-OMat and PET-OMATPES, relaxation in each (28 atoms): 50 s on 4 vCPUs (AMD EPYC)", "time_is_shared_with": ["PET-OMATPES", "PET-OMat"]}, {"method": "PET-OMat (a learned potential that was trained on PBE), at its own relaxed structure and not DFT's", "program": "UPET 0.3.1; MACE 0.3.16; ASE 3.30", "calculation": "a look by learned potentials", "values": {"volume": 10.86}, "vCPU_hours": 0.42, "longest_run": "The learned potentials MACE-MPA-0, PET-MAD, PET-OMat and PET-OMATPES, relaxation in each (28 atoms): 50 s on 4 vCPUs (AMD EPYC)", "time_is_shared_with": ["PET-OMATPES", "MACE-MPA-0"]}, {"method": "PET-OMATPES (a learned potential that was trained on r²SCAN), at its own relaxed structure and not DFT's", "program": "UPET 0.3.1; MACE 0.3.16; ASE 3.30", "calculation": "a look by learned potentials", "values": {"volume": 10.53}, "vCPU_hours": 0.42, "longest_run": "The learned potentials MACE-MPA-0, PET-MAD, PET-OMat and PET-OMATPES, relaxation in each (28 atoms): 50 s on 4 vCPUs (AMD EPYC)", "time_is_shared_with": ["PET-OMat", "MACE-MPA-0"]}], "the local density approximation": [{"method": "LDA", "program": "our DFT code", "values": {"volume": 10.29, "a": 4.35}, "magnetic_order": "none", "vCPU_hours": 0.22, "longest_run": "Our DFT code, LDA single point (16 atoms, 216 k-points, spin-polarised, light settings): 13 s on 16 vCPUs (AMD EPYC)"}], "GGAs": [{"method": "AM05", "program": "VASP 6.6.1", "values": {"volume": 10.49, "a": 4.378}, "magnetic_order": "none"}, {"method": "BLYP", "program": "our DFT code", "values": {"volume": 11.41, "a": 4.503}, "magnetic_order": "none", "vCPU_hours": 0.2, "longest_run": "Our DFT code, BLYP single point with band energies (8 atoms, 432 k-points, bands at 426 k-points): 14 s on 4 vCPUs (AMD EPYC)"}, {"method": "PBE", "program": "VASP 6.6.1", "values": {"volume": 10.88, "a": 4.431}, "magnetic_order": "none"}, {"method": "PBE", "program": "our DFT code", "values": {"volume": 10.87, "a": 4.431}, "magnetic_order": "none", "vCPU_hours": 0.22, "longest_run": "Our DFT code, PBE single point with band energies (8 atoms, 500 k-points, bands at 425 k-points): 14 s on 4 vCPUs (AMD EPYC)"}, {"method": "PBEsol", "program": "our DFT code", "values": {"volume": 10.54, "a": 4.386}, "magnetic_order": "none", "vCPU_hours": 0.22, "longest_run": "Our DFT code, PBEsol single point (16 atoms, 6×6×6 k-mesh, spin-polarised, light settings): 23 s on 4 vCPUs (Intel Xeon)"}, {"method": "PBEsol", "program": "VASP 6.6.1", "values": {"volume": 10.55, "a": 4.387}, "magnetic_order": "none"}, {"method": "revPBE", "program": "our DFT code", "values": {"volume": 11.02, "a": 4.451}, "magnetic_order": "none", "vCPU_hours": 0.26, "longest_run": "Our DFT code, revPBE single point (16 atoms, 216 k-points, spin-polarised, light settings): 20 s on 16 vCPUs (Intel Xeon)"}, {"method": "RPBE", "program": "our DFT code", "values": {"volume": 11.07, "a": 4.458}, "magnetic_order": "none", "vCPU_hours": 0.26, "longest_run": "Our DFT code, RPBE single point (8 atoms, 432 k-points, spin-polarised, light settings): 25 s on 4 vCPUs (Intel Xeon)"}], "GGAs with dispersion forces": [{"method": "BEEF-vdW", "program": "VASP 6.6.1", "values": {"volume": 10.91, "a": 4.436}, "magnetic_order": "none"}, {"method": "optB86b-vdW", "program": "VASP 6.6.1", "values": {"volume": 10.77, "a": 4.416}, "magnetic_order": "none"}, {"method": "optB88-vdW", "program": "VASP 6.6.1", "values": {"volume": 10.95, "a": 4.441}, "magnetic_order": "none"}, {"method": "PBE+D3", "program": "our DFT code", "values": {"volume": 10.51, "a": 4.381}, "magnetic_order": "none", "vCPU_hours": 0.25, "longest_run": "Our DFT code, PBE+D3 single point (16 atoms, 216 k-points, spin-polarised, light settings): 20 s on 16 vCPUs (Intel Xeon)"}, {"method": "rev-vdW-DF2", "program": "VASP 6.6.1", "values": {"volume": 10.78, "a": 4.419}, "magnetic_order": "none"}, {"method": "revPBE+D3", "program": "our DFT code", "values": {"volume": 10.32, "a": 4.354}, "magnetic_order": "none", "vCPU_hours": 0.2, "longest_run": "Our DFT code, revPBE+D3 single point with band energies (8 atoms, 9×9×9 k-mesh, bands at 508 k-points): 13 s on 4 vCPUs (AMD EPYC)"}, {"method": "rVV10", "program": "VASP 6.6.1", "values": {"volume": 11.02, "a": 4.451}, "magnetic_order": "none"}, {"method": "vdW-DF-cx", "program": "VASP 6.6.1", "values": {"volume": 10.65, "a": 4.401}, "magnetic_order": "none"}, {"method": "vdW-DF2", "program": "VASP 6.6.1", "values": {"volume": 11.56, "a": 4.522}, "magnetic_order": "none"}, {"method": "vdW-DF3-opt2", "program": "VASP 6.6.1", "values": {"volume": 10.75, "a": 4.414}, "magnetic_order": "none"}], "meta-GGAs": [{"method": "LAK", "program": "VASP 6.6.1", "values": {"volume": 10.88, "a": 4.431}, "magnetic_order": "antiferromagnetic"}, {"method": "MS2", "program": "VASP 6.6.1", "values": {"volume": 10.52, "a": 4.382}, "magnetic_order": "none"}, {"method": "OFR2", "program": "VASP 6.6.1", "values": {"volume": 10.53, "a": 4.384}, "magnetic_order": "none"}, {"method": "revTPSS", "program": "VASP 6.6.1", "values": {"volume": 10.49, "a": 4.378}, "magnetic_order": "none"}, {"method": "r²SCAN", "program": "our DFT code", "values": {"volume": 10.53, "a": 4.383}, "magnetic_order": "none", "vCPU_hours": 0.46, "longest_run": "Our DFT code, r²SCAN single point (8 atoms, 432 k-points, spin-polarised, light settings): 33 s on 4 vCPUs (Intel Xeon)"}, {"method": "r²SCAN", "program": "VASP 6.6.1", "values": {"volume": 10.5, "a": 4.379}, "magnetic_order": "none"}, {"method": "r²SCAN", "program": "ABINIT 10.8.3", "values": {"volume": 10.53, "a": 4.384}, "magnetic_order": "none"}, {"method": "r²SCAN+D3", "program": "our DFT code", "values": {"volume": 10.37, "a": 4.361}, "magnetic_order": "none", "vCPU_hours": 0.51, "longest_run": "Our DFT code, r²SCAN+D3 single point (16 atoms, 216 k-points, spin-polarised, light settings): 27 s on 16 vCPUs (Intel Xeon)"}, {"method": "r²SCAN+D4", "program": "our DFT code", "values": {"volume": 10.43, "a": 4.37}, "magnetic_order": "none", "vCPU_hours": 0.35, "longest_run": "Our DFT code, r²SCAN+D4 single point (16 atoms, 216 k-points, spin-polarised, light settings): 23 s on 16 vCPUs (Intel Xeon)"}, {"method": "r²SCAN+rVV10", "program": "our DFT code", "values": {"volume": 10.47, "a": 4.375}, "magnetic_order": "none", "vCPU_hours": 0.56, "longest_run": "Our DFT code, r²SCAN+rVV10 single point (16 atoms, 216 k-points, spin-polarised, light settings): 33 s on 16 vCPUs (AMD EPYC)"}, {"method": "r²SCAN-L", "program": "VASP 6.6.1", "values": {"volume": 10.7, "a": 4.406}, "magnetic_order": "none"}], "hybrid functionals": [{"method": "B3LYP", "program": "our DFT code", "values": {"volume": 10.81, "a": 4.422}, "magnetic_order": "none", "vCPU_hours": 1.2, "longest_run": "Our DFT code, B3LYP relaxation (8 atoms, 128 k-points, 6 steps): 63 s on 16 vCPUs (AMD EPYC)"}, {"method": "HSE06", "program": "our DFT code", "values": {"volume": 10.97, "a": 4.444}, "magnetic_order": "ferromagnetic", "vCPU_hours": 2.7, "longest_run": "Our DFT code, HSE06 relaxation (8 atoms, 128 k-points, spin-polarised, 6 steps): 5.3 min on 16 vCPUs (Intel Xeon)"}, {"method": "HSE06+D3", "program": "our DFT code", "values": {"volume": 10.53, "a": 4.383}, "magnetic_order": "ferromagnetic", "vCPU_hours": 2.7, "longest_run": "Our DFT code, HSE06+D3 relaxation (8 atoms, 128 k-points, spin-polarised, 5 steps): 2.5 min on 16 vCPUs (AMD EPYC)"}, {"method": "HSEsol", "program": "our DFT code", "values": {"volume": 10.17, "a": 4.333}, "magnetic_order": "none", "vCPU_hours": 1.0, "longest_run": "Our DFT code, HSEsol relaxation (8 atoms, 128 k-points, 5 steps): 65 s on 16 vCPUs (AMD EPYC)"}, {"method": "PBE0", "program": "our DFT code", "values": {"volume": 10.95, "a": 4.441}, "magnetic_order": "ferromagnetic", "vCPU_hours": 3.9, "longest_run": "Our DFT code, PBE0 relaxation (8 atoms, 128 k-points, spin-polarised, 10 steps): 7.8 min on 16 vCPUs (Intel Xeon)"}, {"method": "r²SCAN0", "program": "our DFT code", "values": {"volume": 10.82, "a": 4.423}, "magnetic_order": "ferromagnetic", "vCPU_hours": 1.6, "longest_run": "Our DFT code, r²SCAN0 relaxation (8 atoms, 128 k-points, spin-polarised, 5 steps): 2.0 min on 16 vCPUs (AMD EPYC)"}, {"method": "r²SCANh", "program": "our DFT code", "values": {"volume": 10.36, "a": 4.36}, "magnetic_order": "none", "vCPU_hours": 1.3, "longest_run": "Our DFT code, r²SCANh single point (8 atoms, 128 k-points, spin-polarised): 83 s on 16 vCPUs (AMD EPYC)"}]}, "without_a_value": [{"methods": ["PBE+U in our DFT code"], "why": "Our set-up doesn't run it: PBE+U's Hubbard U and elements' energies were fitted to oxides, and don't hold in an alloy."}, {"methods": ["SCAN in VASP"], "why": "Our set-up doesn't run it."}]}